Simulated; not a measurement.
{"formula": "BaMnSe3", "space_group": "P2_1/m", "property": "electric field gradients and quadrupole couplings", "method": {"name": "r²SCAN+rVV10", "program": "dft", "known_error": "In our tests on 74 crystals, none a known magnet or with a U, 83 quadrupole couplings lay typically 10% from the measured ones, but small ones can be far off, and in four salts with nearly degenerate d orbitals Fe's Mössbauer splittings were mostly 1.6 to 3 times too large."}, "notes": ["The gradients are for atoms at rest. Vzz is the tensor's principal value of largest size. A coupling is the size of eQVzz/h, for the isotope's tabulated quadrupole moment Q (Stone, IAEA, INDC(NDS)-0833, 2021). A site's number counts its element's sites in the structure's order.", "The gradients are those of the magnetic state, whose order, uneven filling of the orbitals or slight distortion can give a site a gradient or an asymmetry that the structure's symmetry forbids. Where it makes a site's atoms differ, the largest is given. An NQR line leaves out the hyperfine field of that order, which would split it.", "The remaining notes are on the crystal's structure and ground state.", "Without a U, r²SCAN+rVV10 can turn an insulating sulfide or selenide with moments into a metal, as r²SCAN did GaV₄S₈ in our tests, though most such metals had no gap in HSE06 either.", "r²SCAN+rVV10 can give a metal moments that are too large, or that the real one lacks, and can choose the wrong order."], "caution": "Some of these results are doubtful; see the notes after them.", "structure": {"cell": {"a": 5.998, "b": 6.618, "c": 6.511, "beta": 93.57}, "sites": [["Ba", "2e", 0.2239, 0.25, 0.3682], ["Mn", "2e", 0.5499, 0.25, 0.9159], ["Se", "2e", 0.7291, 0.25, 0.598], ["Se", "4f", 0.2489, 0.0038, 0.8787]], "relaxed_in": "r²SCAN+rVV10", "starting_structure": "a calculated one from the Alexandria database"}, "values": {"sites": {"Ba": {"Vzz_1e21_V_per_m2": 4.79, "asymmetry": 0.89, "isotope": "137Ba", "quadrupole_coupling_size_MHz": 27.3, "highest_NQR_line_MHz": 15.4}, "Mn": {"Vzz_1e21_V_per_m2": -1.05, "asymmetry": 0.16, "Vzz_axis": "at 86° to its shortest bond (to Se)", "isotope": "55Mn", "quadrupole_coupling_size_MHz": 8.42, "highest_NQR_line_MHz": 2.51}, "Se1": {"Vzz_1e21_V_per_m2": 18.1, "asymmetry": 0.07}, "Se2": {"Vzz_1e21_V_per_m2": -7.68, "asymmetry": 0.74}}}, "ground_state": {"method": "r²SCAN+rVV10", "program": "dft", "energy_above_hull_meV_per_atom": 81, "magnetic_order": "ferromagnetic"}, "notes_on_the_results": {"notes": ["By Löwdin's projections, Mn's d orbitals hold 5.49 electrons, and dxy + dx²−y² − (dxz + dyz)/2 − dz² is +0.03, with z along the axis of Vzz. These counts move charge from anions to cations, so they compare only between sites with like neighbours, and to about 0.03 electron. A positive imbalance makes Vzz more positive, but uneven p orbitals, which aren't counted, often outweigh it.", "At Ba, Se1 and Se2, a coarser mesh of k-points may change the gradient by up to a quarter, or by 0.04 × 10²¹ V/m² where it is small.", "Where the asymmetry is near 1, Vzz's sign and axis say little.", "The remaining notes are on the crystal's structure and ground state.", "Another structure of this formula, one from Alexandria in space group C2/m, lies 55 meV per atom below the crystal."]}, "run_times": {"this_property": ["r²SCAN+rVV10 single point with electric field gradients, 2 runs (10 atoms, spin-polarised): 2.1 min (720 k-points) and 5.0 min (1,568 k-points) on 16 vCPUs.", "r²SCAN+rVV10 single point (10 atoms, 400 k-points, spin-polarised): 1.9 min on 16 vCPUs (Intel Xeon).", "Together these used 2.4 vCPU-hours."]}}